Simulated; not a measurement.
{"material": "amorphous SiO₂/largely crystalline HfO₂ with an oxide layer of 75% Eu and 25% Ga", "family": "dipole layers between amorphous silica and largely crystalline hafnia", "design": {"dopant": "Ga", "codopant": "Eu", "share": 75}, "added_cations_1e14_per_cm2": {"Eu": 5.44, "Ga": 1.81}, "method": "Learned potentials made this structure. NEP89 quenched the two films, and PET-MAD relaxed them, and then, with every mass set to 25 u, melted the middle of the stack at 5000 K, held it at 3200 K for 4.5 ps, cooled it to 1400 K in 9 ps and then to 100 K, and relaxed it. r²SCAN in VASP at 420 eV (PAW, Γ point, dipole correction) then relaxed it for up to 12 steps, towards 0.12 eV/Å. Atoms tagged 0 stayed where the potentials put them, and those tagged 2 moved as one body. A threshold shift is the vacuum step of a blank, which is the same stack with a layer of HfO₂, less this stack's. The learned potential is poor for open 4f shells, so it melted Y in place of Eu, and only the DFT relaxation tells the two apart. There Eu is trivalent, with its 4f electrons held in the core, so their levels are left out of the gap. Our DFT code has no PAW file of Eu, Gd or Yb with 4f in the core, so VASP calculated these cells. The undoped ones are our DFT code's.", "check_against_measurements": "This method missed its check: for six elements, differences between mean shifts were 0.32 V off, where 0.25 was allowed and predicting no change gives 0.44. That supports a large change's direction, and not its size. The other quantities are unchecked. No measured shift was compared for Eu. No measured shift was compared for Ga.", "limits": "There is no silicon channel, gate metal or fixed charge, and the layer was put at the interface by hand. The potentials have no explicit long-range electrostatics. PET-MAD's energies favour large dipoles more than r²SCAN's do, so it probably exaggerates differences between layers. The slab's free faces can set its gap. The melt's height is fixed by an assumed volume for each oxide, which the added thickness mostly repeats.", "note": "This is one small glass. Its step scatters from glass to glass by 0.6 to 1.2 V, depending on the layer, so only the mean of many is a prediction. A state's shares are of its weight inside VASP's PAW spheres, and another division would give other shares.", "zero_of_the_shifts": "The blank only adds HfO₂ to HfO₂, which should shift nothing, yet its vacuum step lies 0.26 ± 0.05 V from that of the stack with no layer, for an unknown cause. So the zero of these shifts is unsure by about that much, and those from the blank were mostly more negative than the measured ones.", "threshold_shift_of_all_cells_V": {"mean": -0.338, "standard_error": 0.074, "cells": 128, "mean_from_the_stack_with_no_layer": -0.073}, "r2SCAN": {"vacuum_step_hafnia_less_silica_eV": -0.748, "slab_gap_eV": 3.635, "highest_filled_state_shares": {"O": 0.94, "Si": 0.0, "Hf": 0.06, "Eu": 0.0, "Ga": 0.0}, "lowest_empty_state_shares": {"O": 0.33, "Si": 0.04, "Hf": 0.3, "Eu": 0.17, "Ga": 0.17}, "threshold_shift_V": -1.077, "largest_force_left_eV_per_angstrom": 0.229, "dopants": {"Eu": {"effective_coordination_number": 5.25, "oxygen_bond_angstrom": 2.309, "share_of_its_oxygens_on_Si": 0.21, "share_of_its_oxygens_on_Hf": 0.86}, "Ga": {"effective_coordination_number": 3.81, "oxygen_bond_angstrom": 1.839, "share_of_its_oxygens_on_Si": 0.12, "share_of_its_oxygens_on_Hf": 0.88}}, "Si_O_Si_bridges": 43, "oxygens_on_one_Si": 11, "O_O_bonds": 0}, "structure_from_the_learned_potentials": {"cell_angstrom": [10.5, 10.5, 29.0], "elements": "O Si O O O O O O Si Si O O O Si O O O Si O O Si O O O Si Si O Si Si Si Si O O O O O O Si Si O Si O Si O O O O O Si Si O O O Si O O O Si O O Si O Si O O Si Si O O O O O Hf O O O Hf O O O O O O O O O Hf O Hf O O O O O O O Hf O O O O O Hf O Hf O O O Hf O Hf Hf Hf O O O Hf O Hf Hf O O O Hf Hf O Hf O Hf O O Hf O O O Hf O Hf Hf Hf O Hf O O Eu O O O O Eu Ga O Ga O Eu O O O Eu O Eu Eu O O", "tags": "11000011000111110101000110110001100010001001010111000100100101010110100021211122221122221212212211122111121222221212111121122122212211111212211111111111111111111111", "positions_angstrom": [[9.851, 6.534, 11.936], [0.774, 1.171, 9.23], [7.84, 9.416, 5.607], [8.157, 5.403, 7.396], [1.144, 0.239, 5.854], [3.814, 4.537, 5.594], [4.44, 8.121, 14.624], [6.959, 0.871, 9.532], [5.002, 1.686, 6.129], [2.759, 5.348, 6.557], [5.724, 2.92, 5.383], [4.954, 9.712, 10.314], [7.134, 8.814, 10.307], [5.867, 8.838, 11.369], [7.485, 5.492, 11.188], [5.767, 5.123, 15.824], [7.448, 3.324, 8.905], [9.047, 5.168, 11.214], [1.737, 1.59, 7.976], [5.337, 7.324, 11.845], [8.158, 5.497, 5.769], [0.932, 2.723, 5.656], [3.029, 6.828, 5.975], [9.446, 5.058, 9.654], [0.28, 7.831, 11.25], [9.995, 9.21, 8.659], [9.93, 8.313, 9.987], [0.388, 2.852, 11.714], [6.322, 9.556, 6.173], [4.019, 7.942, 6.591], [8.679, 4.283, 8.446], [5.426, 5.761, 9.88], [9.507, 3.753, 11.893], [1.177, 5.092, 6.456], [6.14, 9.698, 7.791], [0.122, 8.522, 5.611], [1.505, 3.76, 12.429], [4.744, 5.787, 8.453], [5.435, 4.437, 5.838], [9.903, 0.354, 8.709], [5.872, 5.684, 11.522], [5.652, 0.36, 5.513], [0.051, 3.935, 6.234], [4.655, 4.595, 11.862], [9.838, 3.474, 7.628], [5.211, 2.643, 10.221], [8.956, 8.503, 7.647], [1.499, 0.166, 10.323], [1.347, 10.434, 11.942], [6.248, 2.246, 9.036], [4.578, 7.365, 8.028], [5.369, 8.294, 5.759], [9.338, 4.465, 5.28], [4.219, 5.018, 16.257], [8.583, 6.984, 5.368], [2.973, 9.179, 6.5], [0.662, 1.362, 12.484], [1.333, 9.26, 6.457], [5.412, 1.902, 7.674], [3.863, 2.184, 12.591], [9.041, 8.372, 6.025], [6.367, 5.571, 13.278], [1.845, 1.586, 6.356], [0.304, 9.17, 12.226], [5.596, 4.886, 7.4], [5.024, 3.009, 11.792], [6.318, 9.909, 9.351], [3.397, 1.702, 5.946], [1.759, 7.274, 11.206], [3.217, 5.222, 8.14], [0.969, 8.95, 8.014], [6.674, 5.241, 5.139], [6.447, 7.768, 23.434], [2.69, 1.164, 14.819], [10.404, 6.029, 23.808], [1.471, 7.159, 18.579], [10.239, 2.78, 19.086], [8.88, 7.874, 14.419], [2.345, 9.525, 23.855], [5.15, 9.516, 23.804], [2.664, 4.27, 22.031], [10.444, 4.281, 21.845], [0.296, 6.001, 16.553], [0.899, 2.996, 15.339], [2.346, 6.019, 23.849], [7.92, 0.771, 22.044], [6.446, 0.768, 23.431], [7.592, 9.521, 23.861], [3.088, 4.297, 19.353], [10.451, 0.772, 21.848], [4.93, 0.651, 18.906], [10.396, 2.532, 23.799], [2.67, 0.77, 22.04], [8.166, 3.093, 15.425], [5.201, 7.762, 21.846], [7.922, 7.775, 22.05], [1.664, 7.487, 16.455], [7.908, 9.625, 20.034], [3.349, 4.478, 14.99], [5.193, 4.267, 21.838], [2.34, 2.524, 23.85], [1.017, 1.226, 19.078], [8.872, 8.674, 16.266], [3.242, 9.468, 20.224], [4.909, 8.481, 16.589], [10.452, 7.786, 21.855], [9.895, 2.068, 17.207], [7.916, 4.276, 22.038], [3.784, 6.019, 22.321], [7.587, 2.521, 23.85], [9.034, 6.025, 22.334], [1.196, 4.273, 23.428], [9.912, 4.13, 15.99], [5.199, 0.764, 21.843], [4.075, 4.007, 17.582], [5.149, 6.012, 23.8], [6.576, 3.828, 14.423], [8.713, 2.352, 20.172], [3.34, 7.816, 19.204], [10.154, 6.127, 18.681], [5.145, 2.52, 23.797], [8.469, 0.025, 16.002], [8.903, 7.589, 17.988], [1.202, 7.775, 23.438], [1.197, 0.774, 23.433], [3.599, 6.477, 16.73], [3.786, 9.52, 22.327], [7.592, 6.018, 23.859], [9.03, 2.525, 22.325], [6.842, 8.125, 16.137], [10.402, 9.533, 23.819], [3.78, 2.521, 22.32], [5.368, 2.386, 15.195], [0.429, 2.488, 10.126], [9.359, 4.399, 17.973], [4.944, 1.635, 17.087], [6.853, 1.877, 17.819], [6.442, 4.269, 23.426], [2.951, 0.812, 19.483], [9.038, 9.525, 22.339], [2.671, 7.773, 22.043], [2.453, 3.008, 14.021], [3.546, 2.589, 20.194], [8.901, 6.17, 20.199], [1.199, 0.868, 16.452], [5.077, 10.414, 16.084], [3.011, 8.871, 17.393], [2.972, 1.468, 17.536], [0.452, 9.099, 16.322], [2.991, 7.702, 12.905], [8.167, 1.664, 16.614], [1.408, 7.148, 14.346], [10.16, 6.637, 13.945], [1.154, 4.346, 19.137], [7.316, 7.687, 19.718], [6.086, 9.509, 12.816], [9.322, 5.124, 14.393], [3.675, 6.008, 20.093], [6.882, 0.965, 19.96], [6.36, 2.785, 12.692], [4.564, 0.452, 13.901], [6.623, 7.557, 14.048], [5.275, 7.892, 18.566], [2.742, 9.909, 12.639]]}, "structure_after_r2SCAN": {"cell_angstrom": [10.5, 10.5, 29.0], "elements": "O Si O O O O O O Si Si O O O Si O O O Si O O Si O O O Si Si O Si Si Si Si O O O O O O Si Si O Si O Si O O O O O Si Si O O O Si O O O Si O O Si O Si O O Si Si O O O O O Hf O O O Hf O O O O O O O O O Hf O Hf O O O O O O O Hf O O O O O Hf O Hf O O O Hf O Hf Hf Hf O O O Hf O Hf Hf O O O Hf Hf O Hf O Hf O O Hf O O O Hf O Hf Hf Hf O Hf O O Eu O O O O Eu Ga O Ga O Eu O O O Eu O Eu Eu O O", "tags": "11000011000111110101000110110001100010001001010111000100100101010110100021211122221122221212212211122111121222221212111121122122212211111212211111111111111111111111", "positions_angstrom": [[9.667, 6.56, 11.966], [0.758, 1.186, 9.23], [7.84, 9.416, 5.607], [8.157, 5.403, 7.396], [1.144, 0.239, 5.854], [3.814, 4.537, 5.594], [4.227, 8.378, 14.591], [6.934, 0.882, 9.549], [5.002, 1.686, 6.129], [2.759, 5.348, 6.557], [5.724, 2.92, 5.383], [4.87, 9.76, 10.248], [7.031, 8.8, 10.301], [5.728, 8.849, 11.317], [7.337, 5.462, 11.38], [5.459, 5.285, 15.844], [7.448, 3.324, 8.905], [8.894, 5.16, 11.273], [1.737, 1.59, 7.976], [5.166, 7.352, 11.77], [8.158, 5.497, 5.769], [0.932, 2.723, 5.656], [3.029, 6.828, 5.975], [9.306, 5.089, 9.71], [0.104, 7.82, 11.259], [9.995, 9.21, 8.659], [9.834, 8.297, 9.956], [0.263, 2.836, 11.701], [6.322, 9.556, 6.173], [4.019, 7.942, 6.591], [8.679, 4.283, 8.446], [5.436, 5.745, 9.865], [9.386, 3.73, 11.894], [1.177, 5.092, 6.456], [6.14, 9.698, 7.791], [0.122, 8.522, 5.611], [1.372, 3.754, 12.42], [4.744, 5.787, 8.453], [5.435, 4.437, 5.838], [9.903, 0.354, 8.709], [5.69, 5.69, 11.529], [5.652, 0.36, 5.513], [0.051, 3.935, 6.234], [4.414, 4.62, 11.746], [9.838, 3.474, 7.628], [5.162, 2.65, 10.206], [8.956, 8.503, 7.647], [1.436, 0.167, 10.334], [1.17, 10.412, 11.935], [6.23, 2.26, 9.045], [4.578, 7.365, 8.028], [5.369, 8.294, 5.759], [9.338, 4.465, 5.28], [3.889, 5.228, 16.217], [8.583, 6.984, 5.368], [2.973, 9.179, 6.5], [0.462, 1.337, 12.447], [1.333, 9.26, 6.457], [5.412, 1.902, 7.674], [3.642, 2.206, 12.523], [9.041, 8.372, 6.025], [5.946, 5.627, 13.295], [1.845, 1.586, 6.356], [0.086, 9.182, 12.193], [5.596, 4.886, 7.4], [4.817, 3.035, 11.751], [6.276, 9.931, 9.346], [3.397, 1.702, 5.946], [1.579, 7.254, 11.205], [3.217, 5.222, 8.14], [0.969, 8.95, 8.014], [6.674, 5.241, 5.139], [6.046, 7.96, 23.386], [2.376, 1.24, 14.773], [10.003, 6.222, 23.76], [1.151, 7.253, 18.531], [9.89, 2.956, 19.047], [8.622, 8.043, 14.468], [1.944, 9.718, 23.807], [4.749, 9.709, 23.756], [2.263, 4.463, 21.983], [10.044, 4.474, 21.796], [-0.039, 6.12, 16.512], [0.644, 3.198, 15.26], [1.945, 6.212, 23.801], [7.519, 0.964, 21.995], [6.045, 0.961, 23.383], [7.191, 9.714, 23.812], [2.699, 4.496, 19.362], [10.05, 0.965, 21.799], [4.523, 0.797, 18.846], [9.995, 2.725, 23.75], [2.269, 0.963, 21.992], [7.826, 3.236, 15.388], [4.8, 7.955, 21.798], [7.522, 7.968, 22.002], [1.326, 7.617, 16.452], [7.555, 9.799, 20.001], [3.074, 4.715, 14.894], [4.792, 4.46, 21.79], [1.939, 2.717, 23.802], [0.647, 1.41, 19.019], [8.557, 8.826, 16.303], [2.845, 9.681, 20.195], [4.582, 8.643, 16.592], [10.052, 7.979, 21.807], [9.556, 2.294, 17.141], [7.516, 4.469, 21.99], [3.383, 6.212, 22.273], [7.186, 2.714, 23.801], [8.634, 6.218, 22.286], [0.795, 4.466, 23.379], [9.606, 4.258, 15.943], [4.798, 0.956, 21.795], [3.626, 4.292, 17.565], [4.748, 6.205, 23.752], [6.205, 3.93, 14.447], [8.366, 2.548, 20.126], [2.953, 8.02, 19.209], [9.814, 6.25, 18.656], [4.744, 2.713, 23.748], [8.175, 0.178, 16.066], [8.615, 7.733, 17.989], [0.801, 7.968, 23.39], [0.796, 0.967, 23.384], [3.29, 6.723, 16.572], [3.385, 9.713, 22.278], [7.191, 6.211, 23.81], [8.629, 2.718, 22.276], [6.532, 8.268, 16.21], [10.001, 9.726, 23.77], [3.38, 2.714, 22.272], [4.88, 2.598, 15.166], [0.383, 2.509, 10.107], [9.008, 4.558, 17.918], [4.566, 1.763, 17.04], [6.456, 2.085, 17.747], [6.041, 4.462, 23.378], [2.575, 1.013, 19.44], [8.638, 9.718, 22.29], [2.27, 7.966, 21.994], [2.287, 3.092, 14.046], [3.183, 2.777, 20.15], [8.567, 6.301, 20.163], [0.826, 0.98, 16.402], [4.786, 10.562, 16.087], [2.658, 9.026, 17.38], [2.614, 1.668, 17.494], [0.116, 9.193, 16.303], [2.83, 7.513, 12.941], [7.815, 1.836, 16.597], [1.123, 7.226, 14.361], [9.859, 6.764, 13.997], [0.775, 4.512, 19.134], [6.926, 7.819, 19.678], [5.948, 9.532, 12.754], [8.94, 5.264, 14.377], [3.275, 6.206, 20.08], [6.492, 1.162, 19.924], [6.117, 2.893, 12.726], [4.262, 0.376, 13.844], [6.396, 7.633, 14.07], [4.86, 8.055, 18.555], [2.531, 9.833, 12.644]]}, "run_times": ["melt and quench of 2 cells with the learned potential PET-MAD, 64 runs (164 atoms): 2,820 to 4,438 s each on 4 vCPUs (AMD EPYC, Intel Xeon).", "r²SCAN relaxation in VASP, 128 runs (164 atoms): 998 to 4,667 s each on 16 vCPUs (AMD EPYC, Intel Xeon).", "HSE06 single point in VASP, 4 runs (164 atoms): 1,735 to 1,908 s each on 16 vCPUs (AMD EPYC, Intel Xeon)."]}